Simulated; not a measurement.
{"formula": "C6H6Cl5NZr", "space_group": "P2_1/c", "property": "Bader charges", "method": {"name": "r²SCAN+rVV10, with Bader's analysis of the density", "program": "our DFT code", "known_error": "In our tests on over 100 crystals, our DFT code's and VASP's mean charges of an element differed by 0.01 e in the median, and by about 0.3 e at most, in perchlorates, where our DFT code's match a calculation with all the electrons."}, "notes": ["Sites are numbered by element in the order of the structure's list, and are given only where an element's atoms differ by 0.05 e or more.", "A Bader charge is not an oxidation state: in a salt it's usually smaller, and in an alloy it also counts how the atoms share the space.", "Our own script averages the atoms' charges, and gives any maximum of the density on a bond between two like atoms of a non-metal or metalloid to those atoms.", "The remaining notes are on the crystal's structure and ground state.", "In a crystal of molecules, the gap in r²SCAN+rVV10 was typically 35 to 45% narrower than by G₀W₀ in our tests."], "structure": {"cell": {"a": 7.742, "b": 9.347, "c": 15.963, "beta": 99.91}, "sites": [["N", "4e", 0.1135, 0.2447, 0.4253], ["H", "4e", 0.0299, 0.1789, 0.3865], ["H", "4e", 0.0494, 0.1598, 0.925], ["H", "4e", 0.2519, 0.0559, 0.3312], ["H", "4e", 0.3236, 0.0249, 0.942], ["H", "4e", 0.4051, 0.496, 0.6187], ["H", "4e", 0.4769, 0.5854, 0.2294], ["Zr", "4e", 0.1359, 0.1573, 0.5686], ["C", "4e", 0.271, 0.2363, 0.8898], ["C", "4e", 0.3269, 0.1539, 0.3423], ["C", "4e", 0.3673, 0.1106, 0.9048], ["C", "4e", 0.4271, 0.7035, 0.6776], ["C", "4e", 0.4788, 0.17, 0.3081], ["C", "4e", 0.4805, 0.5939, 0.6291], ["Cl", "4e", 0.0299, 0.113, 0.0994], ["Cl", "4e", 0.106, 0.0405, 0.6978], ["Cl", "4e", 0.1865, 0.584, 0.997], ["Cl", "4e", 0.24, 0.6799, 0.7226], ["Cl", "4e", 0.439, 0.2002, 0.5927]], "relaxed_in": "r²SCAN+rVV10", "starting_structure": "a measured one from the Crystallography Open Database"}, "values": {"mean_charges_e": {"N": -1.24, "H": 0.2, "Zr": 2.43, "C": 0.06, "Cl": -0.55}, "charges_of_unlike_sites_e": {"H1": 0.44, "H2": 0.44, "H3": 0.09, "H4": 0.07, "H5": 0.09, "H6": 0.09, "C1": 0.3, "C2": 0.0, "C3": 0.0, "C4": 0.04, "C5": 0.02, "C6": 0.01, "Cl1": -0.63, "Cl2": -0.62, "Cl3": -0.67, "Cl4": -0.26, "Cl5": -0.59}, "mean_basin_volumes_Å3": {"N": 12.7, "H": 5.4, "Zr": 11.8, "C": 10.9, "Cl": 31.6}}, "ground_state": {"method": "r²SCAN+rVV10", "program": "our DFT code", "energy_above_hull_meV_per_atom": 182, "magnetic_order": "none"}, "run_times": {"this_property": ["Our DFT code, r²SCAN+rVV10 single point with Bader charges (76 atoms, 36 k-points): 68 s on 16 vCPUs (Intel Xeon)."]}}